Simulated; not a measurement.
{"formula": "AuSbSe", "space_group": "Pc", "property": "band gap", "method": {"name": "HSE06, without phonons or spin–orbit coupling, but for the values that name the coupling", "program": "dft", "known_error": "In our tests on 27 semiconductors to which it gave under 1 eV, HSE06 missed the measured gap by 0.2 eV on average."}, "notes": ["HSE06's band edges were sought on its k-mesh, at points where the ground state's bands lie at or near their edges, and where its own levels pointed to a narrower gap. So a place that symmetry doesn't fix is usually taken from those bands, and is only rough.", "The change that spin–orbit coupling makes to the gap is from HSE06 made self-consistent with it.", "In our tests on 16 gaps under 4 eV, HSE06 with the coupling was 0.2 eV narrower than measured on average, and it can be 1 eV narrower in an ionic crystal.", "Coordinates of k are in the reciprocal axes of the conventional cell."], "caution": "The crystal's structure or ground state is in some doubt; see the notes after the results.", "values": {"band_gap_eV": 0.67, "gap_type": "indirect", "valence_top_at": "near k = (0, 0.29, 0)", "conduction_bottom_at": "near k = (0.5, 0.02, −0.37)", "least_direct_gap_eV": 0.75, "least_direct_gap_at": "near k = (0, 0.33, 0)", "band_gap_with_spin_orbit_eV": 0.58, "least_direct_gap_with_spin_orbit_eV": 0.63}, "structure": {"cell": {"a": 4.513, "b": 6.054, "c": 6.16, "beta": 112.04}, "sites": [["Au", "2a", 0, 0.2484, 0], ["Sb", "2a", 0.2379, 0.1441, 0.6781], ["Se", "2a", 0.8192, 0.3596, 0.3332]], "relaxed_in": "r²SCAN+rVV10", "starting_structure": "a calculated one from the Alexandria database"}, "ground_state": {"method": "r²SCAN+rVV10", "program": "dft", "energy_above_hull_meV_per_atom": 47, "band_gap_eV": 0.46, "band_gap_with_spin_orbit_eV": 0.37, "magnetic_order": "none"}, "notes_on_the_results": {"notes": ["The coupling changes the ground state's gap by at most a third, and on average narrows its direct gaps by under a third of the least one, so the bands are taken not to be inverted by it.", "The remaining notes are on the crystal's structure and ground state.", "Another structure of this formula, one built by analogy with a form of AuSbTe, in space group C2/c, lies 46 meV per atom below the crystal."]}, "run_times": {"this_property": ["HSE06 single point with band energies, 2 runs (6 atoms): 24 s (72 k-points, bands at 9 k-points) and 35 s (135 k-points, bands at 10 k-points) on 16 vCPUs (AMD EPYC).", "HSE06+SOC single point with band energies (6 atoms, 72 k-points, bands at 4 k-points): 3.0 min on 16 vCPUs (AMD EPYC).", "Together these used 64 vCPU-minutes."]}}